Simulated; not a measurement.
{"formula": "FrK4Cl5", "space_group": "Immm", "property": "spin–orbit splittings at the band edges", "method": {"name": "r²SCAN with spin–orbit coupling", "program": "dft", "known_error": "In our tests on 11 semiconductors with no atom heavier than tellurium, r²SCAN's split-off energies were typically 5% under the measured ones (in Carrier and Wei, arXiv:cond-mat/0403409), while its gaps are usually too narrow, and its spin splittings have had only one test against measurement (Sakano et al., arXiv:1205.3005)."}, "notes": ["The bands, and so the gap, were made self-consistent with spin–orbit coupling, with no atom moved.", "The crystal has an inversion, which with time reversal keeps every level twofold, so no band's spins are split.", "Coordinates of k are in the reciprocal axes of the conventional cell.", "The remaining notes are on the crystal's structure and ground state.", "Nearly all the compounds of Fr from which the hull is built are copies of like elements' compounds, so a missing competing phase is likelier than usual.", "The gap of a halide in r²SCAN+rVV10 is typically 25 to 35% too narrow, by our tests.", "With spin–orbit coupling a gap in r²SCAN+rVV10 is usually too narrow, so it needn't be nearer the real one than the gap without."], "structure": {"cell": {"a": 4.483, "b": 6.515, "c": 22.828}, "sites": [["Fr", "2a", 0, 0, 0], ["K", "4i", 0, 0, 0.207], ["K", "4i", 0, 0, 0.3971], ["Cl", "2d", 0.5, 0, 0.5], ["Cl", "4j", 0.5, 0, 0.1152], ["Cl", "4j", 0.5, 0, 0.3026]], "relaxed_in": "r²SCAN+rVV10", "starting_structure": "a guess, made by putting other elements into another crystal's structure, with its cell estimated from like compounds, by learned potentials and a fit to DFT's volumes"}, "values": {"r²SCAN_gap_without_the_coupling_eV": 5.23, "r²SCAN_gap_with_the_coupling_eV": 5.08, "valence_top_at": "zone-boundary point k = (0.5, 0, 0.5)", "conduction_bottom_at": "Γ", "valence_spin_splitting_meV": 0, "valence_spin_splitting_coefficient_α_eV_Å": 0, "conduction_spin_splitting_meV": 0, "conduction_spin_splitting_coefficient_α_eV_Å": 0}, "ground_state": {"method": "r²SCAN+rVV10", "program": "dft", "energy_above_hull_meV_per_atom": 37, "magnetic_order": "none"}, "notes_on_the_results": {"notes": ["Without the coupling, neither edge is a threefold level that lies clear of the other bands, so no split-off energy is given."]}, "run_times": {"this_property": ["r²SCAN single point, 2 runs (10 atoms): 11 s (25 k-points) and 16 s (120 k-points) on 4 vCPUs (Intel Xeon).", "r²SCAN single point with band energies, 2 runs (10 atoms, 25 k-points): 12 s (bands at 9 k-points) and 23 s (bands at 52 k-points) on 4 vCPUs (Intel Xeon).", "r²SCAN+SOC single point with band energies (10 atoms, 25 k-points, with a search for the band edges over many further k-points): 60 s on 16 vCPUs (AMD EPYC).", "Together these used 20 vCPU-minutes."]}}